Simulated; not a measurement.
{"formula": "BaSrAu4", "space_group": "P6/mmm", "property": "electric field gradients and quadrupole couplings", "method": {"name": "r²SCAN", "program": "dft", "known_error": "These runs use's own PAW data, which differ from the ground state's."}, "notes": ["The gradients are for atoms at rest. Vzz is the tensor's principal value of largest size. A coupling is the size of eQVzz/h, for the isotope's tabulated quadrupole moment Q (Stone, IAEA, INDC(NDS)-0833, 2021).", "Spin–orbit coupling is left out, which can move the gradients at and beside Au. In our tests it moved some heavy elements' by next to nothing, and Bi's in Bi₂Se₃ by over half."], "caution": "Some of these results are doubtful; see the notes after them.", "structure": {"cell": {"a": 4.794, "c": 8.109}, "sites": [["Ba", "1a", 0, 0, 0], ["Sr", "1b", 0, 0, 0.5], ["Au", "4h", "1/3", "2/3", 0.2694]], "relaxed_in": "r²SCAN", "starting_structure": "a guess, made by putting other elements into another crystal's structure, and relaxing or resizing it with learned potentials"}, "values": {"sites": {"Ba": {"Vzz_1e21_V_per_m2": -2.31, "asymmetry": 0.0, "isotope": "137Ba", "quadrupole_coupling_size_MHz": 13.2, "highest_NQR_line_MHz": 6.6}, "Sr": {"Vzz_1e21_V_per_m2": 0.95, "asymmetry": 0.0, "isotope": "87Sr", "quadrupole_coupling_size_MHz": 7.04, "highest_NQR_line_MHz": 1.17}, "Au": {"Vzz_1e21_V_per_m2": 26.1, "asymmetry": 0.0, "Vzz_axis": "along c", "isotope": "197Au", "quadrupole_coupling_size_MHz": 345, "highest_NQR_line_MHz": 172}}}, "ground_state": {"method": "r²SCAN", "program": "dft", "energy_above_hull_meV_per_atom": 3, "magnetic_order": "none"}, "notes_on_the_results": {"notes": ["By Löwdin's projections in the DFT code, Au's d orbitals hold 9.75 electrons, and dxy + dx²−y² − (dxz + dyz)/2 − dz² is −0.02, with z along the axis of Vzz. These counts move charge from anions to cations, so they compare only between sites with like neighbours, and to about 0.03 electron. A positive imbalance makes Vzz more positive, but uneven p orbitals, which aren't counted, often outweigh it.", "The gradient at Au is less sure than the known error says. Those of linear gold(I) were 11 to 38% too small, and those of square-planar gold(III) up to 1.9 mm/s off, most of all where the measured one is near zero.", "At Ba and Sr, a coarser mesh of k-points may change the gradient by up to a quarter, or by 0.04 × 10²¹ V/m² where it is small."]}, "run_times": {"this_property": ["r²SCAN single point with electric field gradients (6 atoms, 2,890 k-points): 36 s on 4 vCPUs (Intel Xeon).", "r²SCAN single point with electric field gradients on a coarser k-mesh as a check (6 atoms, 1,352 k-points): 44 s on 4 vCPUs (Intel Xeon).", "r²SCAN single point (6 atoms, 600 k-points): 15 s on 4 vCPUs (AMD EPYC).", "Together these used 6.3 vCPU-minutes."]}}